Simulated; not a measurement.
{"formula": "Sc3GaO", "space_group": "Cmcm", "property": "Raman spectrum", "method": {"name": "harmonic modes at Γ, from force constants by perturbation theory in r²SCAN", "program": "The DFT code, with our own scripts for the modes and their symmetries", "known_error": "In our tests on 8 metals, half of 23 measured Raman lines were met within 2.1%, but three were 13 to 15% off."}, "notes": ["The lines' areas aren't calculated.", "The k-points can move a metal's low modes far: in our tests a denser mesh raised one by half in one metal, and made a large imaginary one real in another."], "caution": "Some of these results are doubtful; see the notes after them.", "values": {"lines_allowed_by_symmetry": 12, "strongest_line_cm-1": null, "strongest_line_percent_of_area": null, "strongest_line_efficiency_1e-9_per_cm_per_sr": null, "total_efficiency_1e-9_per_cm_per_sr": null, "lines": [{"frequency_cm-1": 112, "symmetry": "B1g", "kinetic_energy_and_motion": "Ga 79%, Sc 21%"}, {"frequency_cm-1": 136, "symmetry": "Ag", "kinetic_energy_and_motion": "Ga 85%"}, {"frequency_cm-1": 150, "symmetry": "Ag", "kinetic_energy_and_motion": "Sc 99%"}, {"frequency_cm-1": 154, "symmetry": "B3g", "kinetic_energy_and_motion": "Ga 80%, Sc 20%"}, {"frequency_cm-1": 177, "symmetry": "B2g", "kinetic_energy_and_motion": "Sc 100%"}, {"frequency_cm-1": 196, "symmetry": "B1g", "kinetic_energy_and_motion": "Sc 83%, Ga 17%"}, {"frequency_cm-1": 210, "symmetry": "B3g", "kinetic_energy_and_motion": "Sc 84%, Ga 16%"}, {"frequency_cm-1": 229, "symmetry": "B3g", "kinetic_energy_and_motion": "Sc 100%"}, {"frequency_cm-1": 241, "symmetry": "B1g", "kinetic_energy_and_motion": "Sc 96%"}, {"frequency_cm-1": 271, "symmetry": "Ag", "kinetic_energy_and_motion": "Sc 88%"}, {"frequency_cm-1": 292, "symmetry": "Ag", "kinetic_energy_and_motion": "Sc 98%"}, {"frequency_cm-1": 302, "symmetry": "B3g", "kinetic_energy_and_motion": "Sc 97%"}], "optical_modes_by_where_symmetry_allows_them": {"Raman": "4Ag + 3B1g + B2g + 4B3g", "infrared": "5B1u + 5B2u + 3B3u", "neither Raman nor infrared": "2Au"}}, "structure": {"cell": {"a": 3.355, "b": 11.376, "c": 8.724}, "sites": [["Sc", "4c", 0, 0.0457, 0.25], ["Sc", "8f", 0, 0.3732, 0.0462], ["Ga", "4c", 0, 0.7455, 0.25], ["O", "4a", 0, 0, 0]], "relaxed_in": "r²SCAN", "starting_structure": "a calculated one from the Alexandria database"}, "ground_state": {"method": "r²SCAN", "program": "dft", "energy_above_hull_meV_per_atom": 0, "magnetic_order": "none"}, "notes_on_the_results": {"notes": ["In r²SCAN the crystal has no gap, so any laser would be in resonance.", "A separate calculation of its harmonic spectrum, by frozen waves, found no imaginary mode at its own wavevectors."]}, "run_times": {"this_property": ["r²SCAN DFPT Γ-point phonons with their ground state (10 atoms, 576 k-points): 26 min on 16 vCPUs (Intel Xeon)."]}}